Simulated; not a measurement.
{"formula": "Sr(NO3)2", "space_group": "Pa-3", "property": "Seebeck coefficient against doping and temperature", "of": {"carriers": "holes"}, "method": {"name": "Boltzmann equation at a constant relaxation time, on HSE06's bands with spin–orbit coupling, as our own script fitted them to its levels and r²SCAN's", "program": "The DFT code and BoltzTraP2 26.3.1", "known_error": "In our only tests with gaps over 1 eV in r²SCAN, on three oxides and TiCoSb, whose gaps reach 2.2 eV, it fell short of all 14 measured coefficients, typically by a third."}, "notes": ["BoltzTraP2 interpolated the bands from 11 k-points that symmetry leaves distinct, and misses further points near the edges by about 4 meV.", "Each mass is that of one parabolic band with as many holes and the same conductivity or Seebeck coefficient.", "While one sign of carrier conducts, the coefficient depends on how the relaxation time changes with energy, and not on its length. The second set of values has scattering in proportion to the density of states, which in doped crystals missed measurements by more, nearly always falling short, and sometimes had the wrong sign.", "Doping only moves the Fermi level in the static crystal's bands, which is crude at 10²¹ per cm³. Phonon drag and polarons are left out, and whether the crystal can be so doped or so heated isn't calculated.", "The remaining notes are on the crystal's structure and ground state.", "The gap in r²SCAN is typically 20 to 30% too narrow, by our tests."], "caution": "Some of these results are doubtful; see the notes after them.", "structure": {"cell": {"a": 7.767}, "sites": [["Sr", "4a", 0, 0, 0], ["N", "8c", 0.3412, 0.3412, 0.3412], ["O", "24d", 0.0273, 0.7296, 0.7806]], "relaxed_in": "r²SCAN", "starting_structure": "a measured one from the Crystallography Open Database"}, "values": {"net_doping_per_cm3": [1e+18, 1e+19, 1e+20, 1e+21], "seebeck_coefficient_microvolt_per_K": {"300 K": [798, 599, 400, 199], "600 K": [837, 638, 440, 240], "900 K": [862, 664, 465, 266]}, "seebeck_coefficient_with_scattering_by_density_of_states_microvolt_per_K": {"300 K": [787, 588, 390, 189], "600 K": [836, 638, 439, 240], "900 K": [878, 679, 481, 283]}, "conductivity_over_relaxation_time_1e18_per_ohm_m_s": {"300 K": [0.0033, 0.033, 0.33, 3.1], "600 K": [0.0021, 0.021, 0.21, 1.9], "900 K": [0.0015, 0.015, 0.15, 1.4]}, "fermi_level_below_the_valence_band_top_eV": {"300 K": [-0.2, -0.14, -0.08, -0.01], "600 K": [-0.43, -0.31, -0.2, -0.07], "900 K": [-0.69, -0.51, -0.33, -0.14]}, "conductivity_mass_in_electron_masses": {"300 K": [8.4, 8.4, 8.5, 9.0], "600 K": [14, 14, 14, 15], "900 K": [19, 19, 19, 20]}, "seebeck_mass_in_electron_masses": {"300 K": [11, 11, 10, 9.5], "600 K": [7.1, 7.1, 7.1, 6.7], "900 K": [5.8, 5.8, 5.8, 5.5]}, "highest_power_factor_over_relaxation_time_1e10_W_per_m_K2_s": {"300 K": 12, "600 K": 11, "900 K": 9.8}, "doping_at_that_power_factor_per_cm3": {"300 K": 1e+21, "600 K": 1e+21, "900 K": 1e+21}, "seebeck_coefficient_at_that_power_factor_microvolt_per_K": {"300 K": 199, "600 K": 240, "900 K": 266}, "gap_of_these_bands_eV": 5.88}, "ground_state": {"method": "r²SCAN", "program": "dft", "energy_above_hull_meV_per_atom": 0, "magnetic_order": "none"}, "notes_on_the_results": {"notes": ["The holes are so heavy that they may hop rather than move in bands, which the calculation assumes.", "The bands are r²SCAN's, corrected by a fit to HSE06's own levels at 14 k-points. Near the edges the fit misses a point that is left out of it by about 3 meV, on average.", "The bands have a gap of 5.88 eV, against a gap of 4.39 eV in r²SCAN with spin–orbit coupling.", "Within 0.3 eV of their top, the valence bands have maxima at Γ (one valley, shared by 3 bands), at Γ (one valley, shared by 3 bands, 0.07 eV lower), at R (one valley, shared by 2 bands, 0.11 eV lower) and at Γ (one valley, 0.20 eV lower). Valleys with a barrier of under 15 meV between them count as one.", "The highest power factor is sought among the dopings of 10¹⁷ to 10²¹ per cm³ that give the coefficient the carriers' own sign, and leave the Fermi level within 0.5 eV of the gap. At 300, 600 and 900 K it is still rising at one of those limits."]}, "run_times": {"this_property": ["r²SCAN+SOC single point with band energies, 4 runs (36 atoms, 3×3×3 k-mesh): from 12 s (bands at 4 k-points) to 34 s (bands at 20 k-points) on 16 vCPUs (AMD EPYC), summing to 79 s.", "Gaussian-process model of a hybrid's correction to the bands, 3 runs: 1 s each on 4 vCPUs (AMD EPYC), summing to 3 s.", "HSE06+SOC single point with band energies, 2 runs (36 atoms, 3×3×3 k-mesh, bands at 5 k-points, light settings): 3.4 to 4.2 min each on 16 vCPUs (AMD EPYC).", "BoltzTraP2, band interpolation and Boltzmann transport (36 atoms, 28 bands, 11 irreducible k-points): 5 s on 4 vCPUs (AMD EPYC).", "BoltzTraP2, band interpolation and search for valleys (36 atoms, 28 bands, 11 irreducible k-points): 2 s on 4 vCPUs (AMD EPYC).", "Together these used 2.4 vCPU-hours."]}}